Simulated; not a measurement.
{"formula": "KCuPuSe3", "space_group": "Cmcm", "property": "band gap", "method": {"name": "HSE06, without phonons or spin–orbit coupling", "program": "dft", "known_error": "We have no test on such magnets, and in our tests on four magnetic dioxides of actinides HSE06 missed the measured gap by 0.3 eV on average."}, "notes": ["Whether the gap is direct is judged in the zone of the magnetic cell, which is twice as large as the crystal's primitive cell and folds its bands.", "Spin–orbit coupling, which is left out, splits a partly filled f shell, and may change this gap markedly.", "The remaining notes are on the crystal's structure and ground state.", "A partly filled 5f shell has several states in r²SCAN, and a calculation can end in one that is up to 0.1 eV per atom above the lowest, with another gap and another ranking of the magnetic orders.", "r²SCAN puts the filled 5f levels of plutonium too high and the empty ones too low, so the real gap may be much wider than r²SCAN's.", "r²SCAN+rVV10 can choose the wrong magnetic order, or give one to a crystal that really has none."], "caution": "The crystal's structure or ground state is in some doubt; see the notes after the results.", "values": {"band_gap_eV": 0.98, "gap_type": "indirect", "least_direct_gap_eV": 1.15, "band_gap_with_spin_orbit_eV": null}, "structure": {"cell": {"a": 4.118, "b": 14.148, "c": 10.646}, "sites": [["K", "4c", 0, 0.2542, 0.25], ["Cu", "4c", 0, 0.534, 0.25], ["Pu", "4a", 0, 0, 0], ["Se", "4c", 0, 0.9345, 0.25], ["Se", "8f", 0, 0.3714, 0.562]], "relaxed_in": "r²SCAN+rVV10", "starting_structure": "a calculated one from the Open Quantum Materials Database"}, "ground_state": {"method": "r²SCAN+rVV10", "program": "dft", "energy_above_hull_meV_per_atom": 0, "band_gap_eV": 0.22, "band_gap_with_spin_orbit_eV": 0.18, "magnetic_order": "antiferromagnetic", "kind_of_order_is_decided_in_this_method": false}, "notes_on_the_results": {"notes": ["HSE06 with spin–orbit coupling isn't set up here for magnets. The change that the coupling makes in r²SCAN+rVV10 would leave a gap of 0.94 eV, but what it does to this partly filled shell there needn't hold in HSE06.", "The remaining notes are on the crystal's structure and ground state.", "The ground state's moments on plutonium are the spins alone, without the orbital moments that spin–orbit coupling brings. The real moments on plutonium, and their order, may be quite different, or they may vanish.", "The magnetic order is undecided, since the lowest states are too close to rank with confidence.", "The ground state's band edges weren't searched for again with spin–orbit coupling, so its gap with that may be too wide."]}, "run_times": {"this_property": ["HSE06 single point with band energies, 2 runs (24 atoms, 12 k-points, bands at 5 k-points, spin-polarised): 16 min each on 32 vCPUs.", "PBEsol+U single point, 2 runs (24 atoms, 6 k-points, spin-polarised): 36 s to 8.6 min each on 4 vCPUs (Intel Xeon).", "PBEsol+U search for the lowest filling of the orbitals (24 atoms, 6 k-points, spin-polarised, light settings): 4.6 min on 4 vCPUs (Intel Xeon).", "Together these used 18 vCPU-hours."]}}